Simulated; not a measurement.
{"formula": "CoGaAl2", "space_group": "Cmcm", "property": "electric field gradients and quadrupole couplings", "method": {"name": "r²SCAN", "program": "dft", "known_error": "In our tests on 74 crystals, none a known magnet or with a U, 83 quadrupole couplings lay typically 10% from the measured ones, but small ones can be far off, and in four salts with nearly degenerate d orbitals Fe's Mössbauer splittings were mostly 1.6 to 3 times too large."}, "notes": ["The gradients are for atoms at rest. Vzz is the tensor's principal value of largest size. A coupling is the size of eQVzz/h, for the isotope's tabulated quadrupole moment Q (Stone, IAEA, INDC(NDS)-0833, 2021).", "The gradients are those of the magnetic state, whose order, uneven filling of the orbitals or slight distortion can give a site a gradient or an asymmetry that the structure's symmetry forbids. Where it makes a site's atoms differ, the largest is given. An NQR line leaves out the hyperfine field of that order, which would split it.", "The remaining notes are on the crystal's structure and ground state.", "r²SCAN puts the magnetic metals Cr, Fe and Co too low in energy beside many of their compounds, so one that has been made can seem unstable, most of all where that element is among its competing phases.", "r²SCAN can give a metal moments that are too large, or that the real one lacks, and can choose the wrong order."], "caution": "Some of these results are doubtful; see the notes after them.", "values": {"sites": {"Co": {"Vzz_1e21_V_per_m2": -4.27, "asymmetry": 0.98, "isotope": "59Co", "quadrupole_coupling_size_MHz": 43.4, "highest_NQR_line_MHz": 8.34}, "Ga": {"Vzz_1e21_V_per_m2": -8.71, "asymmetry": 0.48, "isotope": "69Ga", "quadrupole_coupling_size_MHz": 36.0, "highest_NQR_line_MHz": 18.7}, "Al": {"Vzz_1e21_V_per_m2": -1.4, "asymmetry": 0.53, "Vzz_axis": "at 39° to its shortest bond (to Co)", "isotope": "27Al", "quadrupole_coupling_size_MHz": 4.98, "highest_NQR_line_MHz": 1.42}}}, "structure": {"cell": {"a": 2.981, "b": 9.181, "c": 8.095}, "sites": [["Co", "4c", 0, 0.2416, 0.25], ["Ga", "4c", 0, 0.957, 0.25], ["Al", "8f", 0, 0.3613, 0.5431]], "relaxed_in": "r²SCAN", "starting_structure": "a calculated one from the Alexandria database"}, "ground_state": {"method": "r²SCAN", "program": "dft", "energy_above_hull_meV_per_atom": 98, "magnetic_order": "antiferromagnetic"}, "notes_on_the_results": {"notes": ["By Löwdin's projections, Al's p orbital along the axis of Vzz holds 0.80 electrons, and the two across it 0.70 each on average. These counts move charge from anions to cations, so they compare only between sites with like neighbours, and to about 0.03 electron. In our tests an imbalance of under 0.2 electron followed the gradient poorly.", "At Co and Ga, a coarser mesh of k-points may change the gradient by up to a quarter, or by 0.04 × 10²¹ V/m² where it is small.", "Where the asymmetry is near 1, Vzz's sign and axis say little."]}, "run_times": {"this_property": ["r²SCAN single point with electric field gradients, 2 runs (8 atoms, spin-polarised): 1.8 min (3,402 k-points) and 1.9 min (1,800 k-points) on 16 vCPUs.", "r²SCAN single point (8 atoms, 768 k-points, spin-polarised): 35 s on 16 vCPUs (AMD EPYC).", "Together these used 69 vCPU-minutes."]}}